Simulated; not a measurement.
{"formula": "W3MoSe8", "space_group": "P-6m2", "property": "phonon spectrum", "method": {"name": "harmonic phonons by finite displacements in r²SCAN+rVV10", "program": "The DFT code for the forces and phonopy 4.13 for the interpolation, with our own scripts for the force constants and sums", "known_error": "In our tests of r²SCAN on insulators without moments, the highest optical frequency at Γ, without any longitudinal shift, was typically 1.3% from the measured one (91 crystals) and the entropy at 298 K 1.2% (62), with nine in ten within about 6 and 4%, but one soft polar mode was 30% too low."}, "notes": ["The force constants are from frozen waves at 8 distinct wavevectors, on a superlattice that is at least 11 Å across.", "The LO–TO splitting is from Born charges and ε∞ found by perturbation theory with r²SCAN.", "The sums over the modes are given whether or not the crystal survives to each temperature, and leave out anharmonicity and thermal expansion.", "An instability between the calculated wavevectors could be missed, as could a weak one to a uniform strain.", "The Debye temperature is that of a Debye spectrum with the same mean frequency, and can lie far from the usual one, which rests on the sound waves.", "The dispersion's lines are in the reciprocal axes of the conventional cell, and run from Γ up to the wave that doubles the primitive cell. A point with * is interpolated, which is least sure for the lowest branches, and can make a real mode imaginary. At ζ = 0 the longitudinal modes have their shift for that direction.", "The values leave out spin–orbit coupling."], "caution": "Some of these results are doubtful; see the notes after them.", "structure": {"cell": {"a": 3.301, "c": 26.27}, "sites": [["W", "1a", 0, 0, 0], ["W", "2h", "1/3", "2/3", 0.2502], ["Mo", "1b", 0, 0, 0.5], ["Se", "2g", 0, 0, 0.1868], ["Se", "2g", 0, 0, 0.3136], ["Se", "2h", "1/3", "2/3", 0.0634], ["Se", "2h", "1/3", "2/3", 0.4369]], "relaxed_in": "r²SCAN+rVV10", "starting_structure": "a calculated one from the Alexandria database"}, "values": {"has_imaginary_modes": null, "highest_frequency_cm-1": 355, "optical_frequencies_at_gamma_cm-1": [15, 15, 16, 16, 23, 23, 26, 28, 39, 169, 169, 175, 175, 175, 175, 176, 176, 245, 248, 248, 248, 248, 248, 248, 251, 253, 254, 287, 287, 308, 309, 310, 355], "frequencies_at_zone_boundary_cm-1": {"A": [8, 8, 9, 9, 14, 15, 20, 20, 22, 22, 34, 37, 169, 169, 175, 175, 175, 175, 176, 176, 245, 248, 248, 248, 248, 248, 248, 251, 253, 254, 287, 287, 309, 309, 310, 355], "M": [99, 100, 101, 111, 123, 125, 127, 129, 130, 131, 138, 163, 185, 193, 194, 194, 206, 212, 214, 217, 223, 232, 232, 232, 241, 241, 242, 259, 259, 259, 266, 266, 266, 282, 295, 298], "L": [99, 100, 101, 111, 123, 125, 127, 129, 130, 131, 138, 163, 185, 193, 194, 194, 206, 212, 215, 216, 223, 232, 232, 232, 241, 241, 242, 259, 259, 259, 266, 266, 266, 282, 295, 298]}, "dispersion_cm-1": {"(ζ, 0, 0)": {"ζ = 0": [0, 0, 0, 15, 15, 16, 16, 23, 23, 26, 28, 39, 169, 169, 175, 175, 175, 175, 176, 176, 245, 248, 248, 248, 248, 248, 249, 251, 253, 254, 287, 288, 308, 309, 310, 355], "ζ = 1/4*": [68, 68, 69, 75, 78, 79, 80, 86, 111, 112, 113, 130, 177, 185, 185, 186, 201, 208, 209, 210, 224, 225, 225, 225, 245, 245, 246, 265, 266, 268, 280, 281, 281, 288, 295, 327], "ζ = 1/2": [99, 100, 101, 111, 123, 125, 127, 129, 130, 131, 138, 163, 185, 193, 194, 194, 206, 212, 214, 217, 223, 232, 232, 232, 241, 241, 242, 259, 259, 259, 266, 266, 266, 282, 295, 298]}, "(ζ, ζ, 0)": {"ζ = 0": [0, 0, 0, 15, 15, 16, 16, 23, 23, 26, 28, 39, 169, 169, 175, 175, 175, 175, 176, 176, 245, 248, 248, 248, 248, 248, 249, 251, 253, 254, 287, 288, 308, 309, 310, 355], "ζ = 1/3": [101, 101, 101, 127, 129, 129, 130, 143, 144, 144, 145, 165, 197, 205, 206, 206, 208, 209, 216, 216, 216, 218, 219, 219, 250, 250, 250, 253, 253, 254, 258, 258, 258, 277, 288, 302], "ζ = 1/2": [99, 100, 101, 111, 123, 125, 127, 129, 130, 131, 138, 163, 185, 193, 194, 194, 206, 212, 214, 217, 223, 232, 232, 232, 241, 241, 242, 259, 259, 259, 266, 266, 266, 282, 295, 298]}, "(0, 0, ζ)": {"ζ = 0": [0, 0, 0, 15, 15, 16, 16, 23, 23, 26, 28, 39, 169, 169, 175, 175, 175, 175, 176, 176, 245, 248, 248, 248, 248, 248, 248, 251, 253, 254, 287, 287, 309, 309, 310, 355], "ζ = 1/4*": [4, 4, 7, 12, 12, 19, 19, 21, 22, 22, 32, 39, 169, 169, 175, 175, 175, 175, 176, 176, 245, 248, 248, 248, 248, 248, 248, 251, 253, 254, 287, 287, 309, 309, 310, 355], "ζ = 1/2": [8, 8, 9, 9, 14, 15, 20, 20, 22, 22, 34, 37, 169, 169, 175, 175, 175, 175, 176, 176, 245, 248, 248, 248, 248, 248, 248, 251, 253, 254, 287, 287, 309, 309, 310, 355]}}, "density_of_states": {"bin_width_cm-1": 20, "percent_of_modes": [0, 1, 2, 3, 5, 10, 10, 2, 2, 9, 14, 9, 13, 11, 8, 2, 1, 0]}, "mean_frequency_cm-1": 194, "mean_frequency_by_element_cm-1": {"W": 168, "Mo": 235, "Se": 198}, "debye_temperature_of_the_mean_frequency_K": 372, "widest_gap_cm-1": 0, "zero_point_energy_meV_per_atom": 36.0, "vibrational_free_energy_meV_per_atom": {"50 K": 36, "100 K": 33, "200 K": 17, "298 K": -9, "600 K": -132, "1000 K": -354}, "vibrational_entropy_J_per_K_mol_atoms": {"50 K": 2.5, "100 K": 8.9, "200 K": 21.2, "298 K": 30.0, "600 K": 46.7, "1000 K": 59.3}, "isochoric_heat_capacity_J_per_K_mol_atoms": {"50 K": 5.2, "100 K": 13.7, "200 K": 21.0, "298 K": 23.0, "600 K": 24.4, "1000 K": 24.8}, "isochoric_specific_heat_at_298_K_J_per_g_K": 0.216, "mean_on_site_force_constant_N_per_m": {"W": 375, "Mo": 357, "Se": 201}, "rms_displacement_along_one_axis_at_298_K_Å": null, "rms_displacement_along_one_axis_at_0_K_Å": null, "rms_displacement_by_axis_at_298_K_Å": null}, "ground_state": {"method": "r²SCAN+rVV10", "program": "dft", "energy_above_hull_meV_per_atom": 1, "magnetic_order": "none"}, "notes_on_the_results": {"notes": ["The optical frequencies at Γ are without the shift of the longitudinal modes, which takes none above the highest.", "The zone's boundary is listed only where a wave doubles the cell. The softest mode there has 54% of its kinetic energy on W and 46% on Se, and moves the atoms mostly perpendicular to c.", "The spectrum has no gap wider than 6 cm⁻¹.", "A mode at Γ or on the zone's boundary is too soft, beside the calculation's noise, to be sure of its frequency or that it's real, so the displacements are unsettled and may be far off, and the sums at 50 to 200 K are less sure than the rest.", "The remaining notes are on the crystal's structure and ground state.", "The crystal's relaxation began in space group P3m1 with 12 atoms in the primitive cell, and ended within 0.03 Å of the higher symmetry of space group P-6m2.", "At its size, the gap in r²SCAN+rVV10 is typically 20 to 40% too narrow, by our tests, and can be under half the real one."]}, "run_times": {"this_property": ["r²SCAN+rVV10 single point (12 atoms, 216 k-points): 34 s on 4 vCPUs (AMD EPYC).", "r²SCAN+rVV10 single point, 74 runs: from 18 s (12 atoms, 216 k-points) to 4.2 min (72 atoms, 36 k-points) on 16 vCPUs, summing to 1.8 h.", "r²SCAN DFPT permittivity and Born charges with their ground state (12 atoms, 200 k-points, further k-points of its own for the field's response): 64 s on 16 vCPUs (AMD EPYC).", "phonopy, phonon spectrum and thermal properties from given force constants (12 atoms): 3 s on 4 vCPUs (AMD EPYC).", "phonopy, phonon density of states from given force constants (12 atoms): 3 s on 4 vCPUs (AMD EPYC).", "phonopy, phonon dispersion from given force constants (12 atoms): 2 s on 4 vCPUs (AMD EPYC).", "Together these used 29 vCPU-hours."]}}